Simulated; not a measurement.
{"subject": "GaAlAs₂ with C on 6.25% of the As sites (1.4×10²¹ cm⁻³)", "series": ["Dopants on 6.25% of the As sites of GaAlAs₂ (1.4×10²¹ cm⁻³)", "C on As in GaAlAs₂"], "host": {"name": "GaAlAs₂", "space_group": "P-4m2", "conventional_vectors_ang": {"a": [0.0, -4.014, 0.0], "b": [4.014, 0.0, 0.0], "c": [0.0, 0.0, 5.669]}, "about": "Its lattice was relaxed beforehand in our DFT code, with r²SCAN. It's an ordered model of an alloy whose real crystals are usually disordered.", "conduction_edge_at": "R", "valence_edge_at": "Γ"}, "cell": {"about": "One neutral dopant in a periodic cell with the undoped lattice, so the dopants form an ordered array, all of them substitutional, with no pairs, clusters or compensating defects. It doesn't show whether so much can be dissolved, or how much of it would be active in a real sample. In particular, one neutral dopant can't form a negative DX centre by taking another's electron.", "formula": "Ga8Al8As15C", "nearest_dopants_apart_ang": 9.8, "vectors_ang": [[0.0, 8.028, 5.669], [8.028, 0.0, -5.669], [-8.028, 0.0, -5.669]]}, "structure": {"method": "r²SCAN in VASP 6.6.1 (our patched build), on a k-mesh of 3×3×3, through Γ, with our own optimiser. PBEsol first relaxed 6 starts with no symmetry in a cell of 64 atoms: the dopant on its site, with its neighbours moved out or in, with a bond broken in either of two ways, and shaken. r²SCAN then relaxed the lowest few there, each with the symmetry that it nearly had, and the best once more with no symmetry and a bond stretched. The lowest, and up to three others that might be lower at this concentration, were then relaxed in this cell. A form with less symmetry is taken only if it's lower by about 0.03 eV. In r²SCAN, a dopant whose valence differs from the replaced atom's began with a moment, and unless one is given lost it, or was lower without it. A hybrid's own relaxation, which wasn't run, might trap a carrier that this leaves free.", "site": "As site, beside 2 Al and 2 Ga", "point_group": "mm2", "keeps_the_site's_symmetry": true, "dopant's_move_ang": 0.03, "bonds_ang": ["Al 2.022", "Al 2.022", "Ga 2.062", "Ga 2.062"], "the_replaced_atom's_bonds_ang": ["Al 2.454", "Al 2.454", "Ga 2.460", "Ga 2.460"], "atoms_near_the_dopant_ang": ["C 0.000 0.000 0.000", "Al 1.668 0.000 1.144", "Al -1.668 0.000 1.144", "Ga 0.000 -1.670 -1.209", "Ga 0.000 1.670 -1.209", "As 1.976 -1.954 2.732", "As -1.976 -1.954 2.732", "As -1.976 1.954 2.732", "As 1.976 1.954 2.732", "As 3.925 0.000 -0.013", "As -3.925 0.000 -0.013", "As 0.000 3.933 -0.045", "As 0.000 -3.933 -0.045", "As -1.951 -1.975 -2.814", "As 1.951 -1.975 -2.814", "As -1.951 1.975 -2.814", "As 1.951 1.975 -2.814"]}, "lattice_strain": {"method": "r²SCAN in VASP 6.6.1 (our patched build): the doped cell's stress, less the undoped cell's and corrected for the plane waves' cutoff and the forces left on its atoms, over the host's stiffness. This is the strain that would free the cell, to first order, averaged over the dopant's orientations. It includes the free carriers' own effect. The bands below are at the undoped lattice, and the gap's further change is the undoped host's under this strain, in r²SCAN.", "known_error": "Against measured lattices, for 17 dopants in Si, Ge, diamond, GaAs, GaSb and two oxides, the median error in the strain over the dopants' density was 0.25 Å³, or 9%, with every sign right, which passed our check. In those oxides, Nb's in SrTiO₃ was 1% too large, and Sn's in In₂O₃ 37% too small. It has no layered host.", "mean_linear_strain_percent": -1.24, "by_axis_percent": {"across c": -1.241, "along c": -1.238}, "linear_strain_over_the_dopants'_density_ang3": -9.06, "gap's_further_change_eV": 0.121}, "bands": {"method": "Each method is a self-consistent run in VASP 6.6.1 (our patched build) on the structure above, with a Gaussian smearing of 0.08 eV and no spin–orbit coupling. Our own script unfolds its orbitals by projecting them on the host's Bloch states. A doped cell's band edge is where most of the weight of the host's edge state has gone, so the dopant's own states may lie in the gap beyond it. Where the dopant splits degenerate states, an edge or valley is the mean of those that fold onto one k-point of the cell. Changes are from the same cell with no dopant, and an edge's own shift is against the mean potential at the cores of the host's atoms beyond the dopant's neighbours. A share on an atom is that of the weight within all the atoms' spheres. Carriers count as free where over half of their orbital (or 35%, if that gives a whole number of them) lies on the host's few states nearest the edge, or nearly all on its nearest dozen, and the edge itself holds some. Two filled orbitals that share one such state evenly count as one. The plane waves reach 430 eV, with the PAW files Al_GW, As_GW, C_GW and Ga_d_GW. The undoped host's Fermi surface for that many carriers comes from fine k-meshes of its primitive cell, in the same method, at 0 K, and gives the rigid bands' values. The unfolded band's shift and slope at 4 pairs of k-points then give the values with the dopant, and those with the same carriers in a uniform background in its place. Those points lie away from the array's Bragg planes, on HSE06's surface for the nearest of 0.5, 1, 2 or 3 carriers in the cell. An ordered array also slows an orbital just by mixing in the host's states that it folds nearby, as a random alloy wouldn't. So the slope is divided by that which the same mixture of up to 14 of the nearest would have in the rigid bands. The Fermi level and the edges keep the array's repulsion between those states, except among nearly level ones, whose mean is taken. The optical mass is ne²/ε₀ωp², with ωp unscreened, so a measured plasma edge lies lower by about √ε∞. It has no enhancement by phonons. None of these functionals has the carriers' dynamical screening, which narrows a real doped crystal's gap, and only the hybrid has part of their exchange. The absorption edge is the lowest vertical transition that the carriers don't block, whether or not it's allowed, with no excitons or band tails. The band that holds no carriers is taken to shift as its edge does. The array folds host states near the valence edge onto each other, and the dopant's self-consistent potential mixes them. The scattering potential is the root-mean-square matrix element between those that first become nearly level, about 0.23 eV from the edge and 0.78 Å⁻¹ apart, times the cell's volume. Where a second band is nearly level at the same wavevector, the mean includes the element with it too, which may be zero by symmetry. In the Born approximation the rate of scattering between them goes as its square. It isn't a mobility, and says nothing of scattering between other states. It's left out where the dopant mixes them strongly with further levels.", "known_error": "The masses missed our check against measured plasma energies: for 10 pairs of host and dopant, HSE06's median error was 32%, and the meta-GGAs' 19 to 34%. In HSE06, Mo in In₂O₃ got no mass, and counts as a miss. P in Ge was within 1%, Sn in In₂O₃ about 10% too light, C in GaAs 45% too heavy, and Nb in SrTiO₃ 65% too light. Two labs' masses for Al in ZnO themselves differ by a factor of 1.8. The rise of the absorption edge, or of the Fermi level over the valence edge, missed our check: for 10 donors in oxides and GaN, HSE06's was always above the measured one, by a median of 0.24 eV, or 82%, and the meta-GGAs' by 0.23 to 0.29 eV. It had the right order in 39 of the 41 pairs of one lab's samples that differ by over 0.05 eV. The gap's narrowing by carriers missed our check: for Si in β-Ga₂O₃ and Zn in GaAs, HSE06 gave only about 12% of that inferred from measurements, and the meta-GGAs about 5%. In our tests on F in ZnO and Al in Si, a cutoff of 620 eV with finer grids moved the meta-GGAs' change of gap, Fermi level and mass by at most 1%. For Al in 54 atoms of Si, a finer k-mesh moved HSE06's by 3%, 1% and under 1%. The array's shape matters. For 147 dopants in two shapes of cell, scaled to one concentration, r²SCAN's change of gap differed by a median of 0.012 eV (28% of it), and for one in ten by over 0.04 eV, or more than its own size. Between two shapes of cell, for 120 donors and acceptors in r²SCAN, the dopant's effect on the Fermi level differed by a median of 0.006 eV (2% of its depth), and for one in ten by over 0.04 eV (9%). Its effect on the mass differed by under 4% of the mass for nine in ten.", "HSE06, a screened hybrid": {"k_mesh": "2×2×2, shifted off Γ", "spin": "It was run without spin.", "outcome": "Each dopant gives 1 free hole to the host's valence band, or 1.4×10²¹ cm⁻³.", "undoped_gap_eV": 1.824, "gap_change_eV": -0.094, "conduction_edge": {"shift_eV": 0.025, "weight_kept_percent": 96, "on_the_dopant_percent": 1.9, "split_between": [{"shift_eV": -0.053, "weight_percent": 47}, {"shift_eV": 0.1, "weight_percent": 49}]}, "valence_edge": {"shift_eV": 0.119, "weight_kept_percent": 96, "on_the_dopant_percent": 3.2}, "next_valleys": [{"band": "conduction", "at": "Γ", "from_the_edge_when_undoped_eV": 0.049, "change_eV": -0.122}, {"band": "conduction", "at": "0.94 of the way from Γ to M", "from_the_edge_when_undoped_eV": 0.254, "change_eV": 0.05}], "free_holes": {"with_the_dopant": {"fermi_level_below_the_valence_edge_eV": 0.264, "fermi_level_below_the_conduction_edge_eV": 1.995, "optical_mass_in_electron_masses": 0.5, "unscreened_plasma_energy_eV": 1.94}, "undoped_in_a_uniform_background": {"gap_change_eV": -0.009, "fermi_level_below_the_valence_edge_eV": 0.297, "absorption_edge's_rise_eV": 0.36, "optical_mass_in_electron_masses": 0.491, "unscreened_plasma_energy_eV": 1.96}, "undoped_with_rigid_bands": {"fermi_level_below_the_valence_edge_eV": 0.292, "absorption_edge's_rise_eV": 0.373, "optical_mass_in_electron_masses": 0.491, "optical_mass_by_axis": {"across c": 0.491, "along c": 0.49}, "unscreened_plasma_energy_eV": 1.96, "states_at_the_fermi_level_per_eV_cm3": 7.4e+21}}, "band_at_the_fermi_surface": {"slope_over_the_undoped_band's": 0.98, "at_each_pair_of_k_points": [0.98, 0.99, 0.98, 0.98], "with_only_the_seven_nearest_put_down_to_the_array": 0.98, "with_the_array's_own_slowing": 0.95, "weight_kept_percent": 90, "on_the_dopant_percent": 1.8, "mostly_in_its_shell": "p", "on_the_replaced_atom_when_undoped_percent": 4.8}, "scattering_potential_for_holes_eV_ang3": 63.0, "notes": ["It's given no absorption edge with the dopant, since the conduction band wasn't followed at that transition's k-point."]}, "r²SCAN, a meta-GGA": {"k_mesh": "6×6×6, shifted off Γ", "spin": "It was run without spin.", "outcome": "Each dopant gives 1 free hole to the host's valence band, or 1.4×10²¹ cm⁻³.", "undoped_gap_eV": 1.448, "gap_change_eV": -0.062, "conduction_edge": {"shift_eV": 0.019, "weight_kept_percent": 96, "on_the_dopant_percent": 2.0, "split_between": [{"shift_eV": -0.062, "weight_percent": 47}, {"shift_eV": 0.098, "weight_percent": 49}]}, "valence_edge": {"shift_eV": 0.082, "weight_kept_percent": 96, "on_the_dopant_percent": 3.4}, "next_valleys": [{"band": "conduction", "at": "Γ", "from_the_edge_when_undoped_eV": 0.074, "change_eV": -0.115}, {"band": "conduction", "at": "0.94 of the way from Γ to M", "from_the_edge_when_undoped_eV": 0.303, "change_eV": 0.048}], "free_holes": {"with_the_dopant": {"fermi_level_below_the_valence_edge_eV": 0.259, "fermi_level_below_the_conduction_edge_eV": 1.644, "optical_mass_in_electron_masses": 0.523, "unscreened_plasma_energy_eV": 1.9}, "undoped_in_a_uniform_background": {"gap_change_eV": 0.026, "fermi_level_below_the_valence_edge_eV": 0.285, "absorption_edge's_rise_eV": 0.4, "optical_mass_in_electron_masses": 0.511, "unscreened_plasma_energy_eV": 1.92}, "undoped_with_rigid_bands": {"fermi_level_below_the_valence_edge_eV": 0.287, "absorption_edge's_rise_eV": 0.383, "optical_mass_in_electron_masses": 0.506, "optical_mass_by_axis": {"across c": 0.506, "along c": 0.507}, "unscreened_plasma_energy_eV": 1.93, "states_at_the_fermi_level_per_eV_cm3": 7.6e+21}, "rigid_bands'_change_with_spin_orbit_coupling": {"fermi_level's_depth_eV": 0.094, "optical_mass_percent": 19}}, "band_at_the_fermi_surface": {"slope_over_the_undoped_band's": 0.97, "at_each_pair_of_k_points": [0.96, 0.98, 0.96, 0.97], "with_only_the_seven_nearest_put_down_to_the_array": 0.97, "with_the_array's_own_slowing": 0.94, "weight_kept_percent": 91, "on_the_dopant_percent": 2.0, "mostly_in_its_shell": "p", "on_the_replaced_atom_when_undoped_percent": 4.8}, "scattering_potential_for_holes_eV_ang3": 55.0, "notes": ["It's given no absorption edge with the dopant, since the conduction band wasn't followed at that transition's k-point."]}, "TASK, a meta-GGA made for band gaps": {"k_mesh": "6×6×6, shifted off Γ", "spin": "It was run without spin.", "outcome": "Each dopant gives 1 free hole to the host's valence band, or 1.4×10²¹ cm⁻³.", "undoped_gap_eV": 1.993, "gap_change_eV": -0.074, "conduction_edge": {"shift_eV": 0.024, "weight_kept_percent": 96, "on_the_dopant_percent": 2.0, "split_between": [{"shift_eV": -0.067, "weight_percent": 47}, {"shift_eV": 0.112, "weight_percent": 49}]}, "valence_edge": {"shift_eV": 0.098, "weight_kept_percent": 96, "on_the_dopant_percent": 3.3}, "next_valleys": [{"band": "conduction", "at": "Γ", "from_the_edge_when_undoped_eV": 0.159, "change_eV": -0.104}, {"band": "conduction", "at": "0.94 of the way from Γ to M", "from_the_edge_when_undoped_eV": 0.352, "change_eV": 0.043}], "free_holes": {"with_the_dopant": {"fermi_level_below_the_valence_edge_eV": 0.268, "fermi_level_below_the_conduction_edge_eV": 2.187, "optical_mass_in_electron_masses": 0.515, "unscreened_plasma_energy_eV": 1.91}, "undoped_in_a_uniform_background": {"gap_change_eV": 0.029, "fermi_level_below_the_valence_edge_eV": 0.294, "optical_mass_in_electron_masses": 0.503, "unscreened_plasma_energy_eV": 1.94}, "undoped_with_rigid_bands": {"fermi_level_below_the_valence_edge_eV": 0.296, "optical_mass_in_electron_masses": 0.499, "optical_mass_by_axis": {"across c": 0.499, "along c": 0.499}, "unscreened_plasma_energy_eV": 1.94, "states_at_the_fermi_level_per_eV_cm3": 7.4e+21}}, "band_at_the_fermi_surface": {"slope_over_the_undoped_band's": 0.97, "at_each_pair_of_k_points": [0.96, 0.98, 0.97, 0.97], "with_only_the_seven_nearest_put_down_to_the_array": 0.97, "with_the_array's_own_slowing": 0.94, "weight_kept_percent": 91, "on_the_dopant_percent": 2.1, "mostly_in_its_shell": "p", "on_the_replaced_atom_when_undoped_percent": 4.9}, "scattering_potential_for_holes_eV_ang3": 55.0}, "LAK, a meta-GGA made for gaps and bonding": {"k_mesh": "6×6×6, shifted off Γ", "spin": "It was run without spin.", "outcome": "Each dopant gives 1 free hole to the host's valence band, or 1.4×10²¹ cm⁻³.", "undoped_gap_eV": 1.808, "gap_change_eV": -0.079, "conduction_edge": {"shift_eV": 0.019, "weight_kept_percent": 96, "on_the_dopant_percent": 2.0, "split_between": [{"shift_eV": -0.069, "weight_percent": 47}, {"shift_eV": 0.104, "weight_percent": 49}]}, "valence_edge": {"shift_eV": 0.098, "weight_kept_percent": 96, "on_the_dopant_percent": 3.4}, "next_valleys": [{"band": "conduction", "at": "Γ", "from_the_edge_when_undoped_eV": 0.142, "change_eV": -0.113}, {"band": "conduction", "at": "0.94 of the way from Γ to M", "from_the_edge_when_undoped_eV": 0.247, "change_eV": 0.059}], "free_holes": {"with_the_dopant": {"fermi_level_below_the_valence_edge_eV": 0.258, "fermi_level_below_the_conduction_edge_eV": 1.988, "optical_mass_in_electron_masses": 0.538, "unscreened_plasma_energy_eV": 1.87}, "undoped_in_a_uniform_background": {"gap_change_eV": 0.018, "fermi_level_below_the_valence_edge_eV": 0.284, "absorption_edge's_rise_eV": 0.333, "optical_mass_in_electron_masses": 0.526, "unscreened_plasma_energy_eV": 1.89}, "undoped_with_rigid_bands": {"fermi_level_below_the_valence_edge_eV": 0.285, "absorption_edge's_rise_eV": 0.323, "optical_mass_in_electron_masses": 0.522, "optical_mass_by_axis": {"across c": 0.521, "along c": 0.524}, "unscreened_plasma_energy_eV": 1.9, "states_at_the_fermi_level_per_eV_cm3": 7.7e+21}}, "band_at_the_fermi_surface": {"slope_over_the_undoped_band's": 0.97, "at_each_pair_of_k_points": [0.96, 0.98, 0.97, 0.97], "with_only_the_seven_nearest_put_down_to_the_array": 0.97, "with_the_array's_own_slowing": 0.94, "weight_kept_percent": 91, "on_the_dopant_percent": 2.1, "mostly_in_its_shell": "p", "on_the_replaced_atom_when_undoped_percent": 4.7}, "scattering_potential_for_holes_eV_ang3": 53.0, "notes": ["It's given no absorption edge with the dopant, since the conduction band wasn't followed at that transition's k-point."]}, "agreement": "The methods agree on the number of free carriers. At the undoped lattice the gap narrows in HSE06, r²SCAN, TASK and LAK. Against the rigid bands', the optical mass changes by no more than 8% in HSE06, r²SCAN, TASK and LAK."}, "run_times": ["PBEsol relaxation of a doped cell in VASP, 6 runs (64 atoms): 235 to 701 s each on 8 vCPUs (AMD EPYC).", "r²SCAN relaxation of a doped cell in VASP, 2 runs (64 atoms): 1,548 to 4,147 s each on 32 vCPUs (AMD EPYC, Intel Xeon).", "r²SCAN relaxation of a doped cell in VASP (32 atoms): 620 s on 16 vCPUs (Intel Xeon).", "r²SCAN bands of the doped cell in VASP (32 atoms): 660 s on 32 vCPUs (AMD EPYC).", "r²SCAN stress of the doped cell in VASP (32 atoms): 884 s on 32 vCPUs (Intel Xeon).", "r²SCAN stress of the undoped cell in VASP (32 atoms): 920 s on 16 vCPUs (AMD EPYC).", "r²SCAN bands of the undoped cell in VASP (32 atoms): 423 s on 32 vCPUs (AMD EPYC).", "r²SCAN bands of the undoped cell with carriers in a uniform background in VASP (32 atoms): 539 s on 32 vCPUs (Intel Xeon).", "TASK bands of the doped cell in VASP (32 atoms): 573 s on 32 vCPUs (Intel Xeon).", "TASK bands of the undoped cell in VASP (32 atoms): 413 s on 32 vCPUs (Intel Xeon).", "TASK bands of the undoped cell with carriers in a uniform background in VASP (32 atoms): 484 s on 32 vCPUs (AMD EPYC).", "LAK bands of the doped cell in VASP (32 atoms): 652 s on 32 vCPUs (AMD EPYC).", "LAK bands of the undoped cell in VASP (32 atoms): 290 s on 32 vCPUs (AMD EPYC).", "LAK bands of the undoped cell with carriers in a uniform background in VASP (32 atoms): 633 s on 32 vCPUs (Intel Xeon).", "HSE06 bands of the doped cell in VASP (32 atoms): 899 s on 32 vCPUs (AMD EPYC).", "HSE06 bands of the undoped cell in VASP (32 atoms): 1,103 s on 32 vCPUs (AMD EPYC).", "HSE06 bands of the undoped cell with carriers in a uniform background in VASP (32 atoms): 1,282 s on 32 vCPUs (AMD EPYC)."]}